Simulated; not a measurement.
{"material": "amorphous Ga₀.₉B₀.₁O₁.₅ on 4H-SiC", "family": "amorphous insulators on GaN and silicon carbide", "design": {"channel": "4H-SiC", "host": "Ga", "guest": "B", "share": 0.1, "nitrogen": 0}, "what": "one cell of amorphous Ga₀.₉B₀.₁O₁.₅", "formula": "Ga45B5O75", "method": "Quenched from the melt with the learned potential PET-MAD, which also gave the vibrations, and relaxed with its cell in r²SCAN (our DFT code). The gap with vibrations is from one snapshot, so its difference from the gap at rest is noisy. A gap is at Γ. It passes over one filled level for every 20 anions, and up to as many empty ones that are spread over fewer than ten atoms. The optical permittivity is from r²SCAN in VASP.", "check_against_measurements": {"summary": "Barriers for holes were compared with 18 photoemission values from three groups, mostly of simple oxides on GaN. A change of insulator within one group's values was 0.63 eV off, against 1.03 eV for predicting no change, but among the metal oxides alone it was hardly better than predicting no change. Barriers for electrons failed the same check (1.6 eV off, no better than no change), and oxynitrides, the interface's own dipole and the other properties are unchecked.", "properties": {"barrier for holes": {"bar": "missed, with an error in a change of 0.63 eV, where 0.5 was allowed and predicting no change gives 1.03", "least_change_taken_as_resolved": "0.65 eV"}}, "failed": {"barrier for electrons": "an error in a change of 1.63 eV, against a bar of 0.50 and 1.60 for predicting no change"}}, "known_limit": "Against 12 measured cases on GaN and SiC, ten of this method's conduction edges were within about 0.8 eV, as often high as low. MgO's was about 3 eV too low, and that of an oxide of Al and Ti 1.5 eV too high. So a change in the barrier for electrons between insulators was no better than predicting none.", "caveats": ["By our own rule, a cell is partly crystallised if its cations' strongest Bragg peak is over half a perfect crystal's. Glassy ones have 0.15 to 0.4 of it, and some lie between.", "The hybrid's gaps of these glasses can miss those of real films by about 2 eV either way. Silica's is 9.9 eV against a measured 8.9 (Afanas'ev and Stesmans, 2000), and MgO's barriers on GaN are 2.3 eV for holes and 0.1 for electrons, against a measured 1.2 and 2.8 (Supardan and colleagues, 2019)."], "quench_ps": 15.0, "partly_crystallised": false, "density_g_cm3": 4.603, "optical_permittivity_zz": 3.173, "gap_ev": {"r2scan": 2.773, "hse06": 3.926, "dielectric_dependent_pbe0": 5.333, "dielectric_dependent_pbe0_with_vibrations": 5.144}, "cations": {"B": {"anions_around": 3.4, "median_bond_angstrom": 1.411}, "Ga": {"anions_around": 4.444, "median_bond_angstrom": 1.878}}, "largest_force_left_ev_angstrom": 0.058, "structure_from_learned_potential": {"lattice_angstrom": [[11.665, 0.0, 0.0], [0.0, 11.665, 0.0], [0.0, 0.0, 11.665]], "sites_fractional": [["Ga", 0.2463, 0.0656, 0.6171], ["O", 0.6459, 0.2117, 0.6252], ["O", 0.0153, 0.8996, 0.1546], ["O", 0.2, 0.6787, 0.1055], ["Ga", 0.9475, 0.2813, 0.041], ["B", 0.6602, 0.3382, 0.6575], ["O", 0.7218, 0.7975, 0.6323], ["Ga", 0.6466, 0.9041, 0.5293], ["Ga", 0.0374, 0.1472, 0.4437], ["Ga", 0.3208, 0.7502, 0.1723], ["Ga", 0.3386, 0.3216, 0.1141], ["O", 0.1667, 0.9209, 0.4402], ["O", 0.5883, 0.2126, 0.3352], ["O", 0.3559, 0.8775, 0.8296], ["O", 0.7171, 0.342, 0.778], ["Ga", 0.618, 0.7287, 0.7386], ["Ga", 0.3301, 0.9133, 0.4161], ["O", 0.7183, 0.437, 0.3055], ["Ga", 0.873, 0.0701, 0.8489], ["Ga", 0.9449, 0.8469, 0.9016], ["O", 0.5837, 0.8341, 0.8643], ["Ga", 0.6691, 0.1825, 0.4654], ["O", 0.409, 0.3076, 0.502], ["O", 0.3135, 0.2516, 0.2805], ["O", 0.0468, 0.1735, 0.0898], ["O", 0.62, 0.8003, 0.4121], ["O", 0.7239, 0.0262, 0.4566], ["Ga", 0.3793, 0.6699, 0.5666], ["O", 0.1317, 0.5299, 0.9673], ["O", 0.9541, 0.7249, 0.0026], ["Ga", 0.1056, 0.6862, 0.9782], ["O", 0.4776, 0.7546, 0.6653], ["O", 0.9652, 0.2592, 0.5524], ["Ga", 0.8595, 0.7271, 0.5897], ["O", 0.5067, 0.1805, 0.8571], ["O", 0.6944, 0.3072, 0.0943], ["O", 0.858, 0.6749, 0.218], ["O", 0.6683, 0.5957, 0.7889], ["O", 0.1761, 0.0517, 0.2113], ["Ga", 0.1562, 0.2084, 0.2064], ["Ga", 0.1277, 0.4197, 0.8565], ["O", 0.4358, 0.6596, 0.2193], ["O", 0.271, 0.8725, 0.2543], ["Ga", 0.1211, 0.7745, 0.4885], ["Ga", 0.1824, 0.512, 0.1239], ["Ga", 0.3078, 0.9808, 0.1334], ["Ga", 0.9641, 0.6239, 0.3266], ["B", 0.5886, 0.3686, 0.0764], ["B", 0.6528, 0.5109, 0.2514], ["Ga", 0.8716, 0.3391, 0.7892], ["O", 0.7852, 0.1315, 0.2123], ["O", 0.3468, 0.1099, 0.7257], ["O", 0.3494, 0.528, 0.65], ["O", 0.6407, 0.6237, 0.287], ["O", 0.5589, 0.4207, 0.9681], ["O", 0.9939, 0.0014, 0.9288], ["Ga", 0.6088, 0.4606, 0.828], ["O", 0.9335, 0.639, 0.6945], ["O", 0.9016, 0.3445, 0.178], ["Ga", 0.8192, 0.0187, 0.3202], ["Ga", 0.0937, 0.9169, 0.2952], ["O", 0.1438, 0.9926, 0.7257], ["O", 0.9793, 0.3614, 0.9031], ["O", 0.485, 0.573, 0.4826], ["O", 0.5609, 0.983, 0.6468], ["Ga", 0.4565, 0.4384, 0.5675], ["Ga", 0.5944, 0.1138, 0.7412], ["O", 0.4251, 0.081, 0.1554], ["Ga", 0.0059, 0.3925, 0.289], ["Ga", 0.2061, 0.9232, 0.8563], ["O", 0.0925, 0.5129, 0.7241], ["O", 0.2101, 0.6723, 0.5645], ["O", 0.9379, 0.4721, 0.4076], ["O", 0.0777, 0.2594, 0.3344], ["Ga", 0.4697, 0.5661, 0.0867], ["O", 0.1895, 0.1593, 0.5038], ["Ga", 0.6764, 0.9384, 0.9343], ["O", 0.7116, 0.3951, 0.5668], ["Ga", 0.4813, 0.151, 0.0194], ["Ga", 0.0094, 0.9373, 0.667], ["O", 0.3851, 0.764, 0.4323], ["Ga", 0.4431, 0.7931, 0.9352], ["Ga", 0.2661, 0.2957, 0.4436], ["O", 0.3193, 0.9288, 0.5835], ["O", 0.5489, 0.3912, 0.6906], ["Ga", 0.2002, 0.5117, 0.601], ["O", 0.8477, 0.6816, 0.4417], ["Ga", 0.8821, 0.8077, 0.132], ["B", 0.9478, 0.1741, 0.6292], ["O", 0.3305, 0.211, 0.9907], ["Ga", 0.4277, 0.9069, 0.6906], ["O", 0.3949, 0.8531, 0.0709], ["Ga", 0.447, 0.1511, 0.3015], ["O", 0.9734, 0.0689, 0.5862], ["O", 0.8049, 0.2502, 0.4075], ["O", 0.6145, 0.0521, 0.0304], ["O", 0.892, 0.9144, 0.7671], ["Ga", 0.5088, 0.6823, 0.3654], ["O", 0.2124, 0.9857, 0.0006], ["O", 0.9109, 0.1879, 0.74], ["Ga", 0.7496, 0.739, 0.3295], ["O", 0.3408, 0.4788, 0.1113], ["O", 0.4983, 0.2888, 0.1121], ["O", 0.11, 0.7965, 0.8648], ["O", 0.0648, 0.7472, 0.3447], ["Ga", 0.8523, 0.379, 0.503], ["O", 0.587, 0.4781, 0.1549], ["O", 0.0708, 0.5261, 0.2381], ["O", 0.9122, 0.4372, 0.672], ["B", 0.9757, 0.5333, 0.6952], ["O", 0.1749, 0.3465, 0.1251], ["O", 0.4557, 0.6425, 0.9545], ["Ga", 0.7285, 0.1521, 0.0681], ["O", 0.7166, 0.0457, 0.8217], ["O", 0.7906, 0.8788, 0.254], ["O", 0.8059, 0.8814, 0.9993], ["O", 0.2354, 0.3316, 0.7948], ["Ga", 0.0697, 0.0216, 0.0664], ["O", 0.9757, 0.0305, 0.3535], ["Ga", 0.7553, 0.2918, 0.2565], ["Ga", 0.3419, 0.2241, 0.8311], ["O", 0.4217, 0.0354, 0.4], ["O", 0.1796, 0.4202, 0.4803], ["O", 0.9916, 0.82, 0.5699], ["O", 0.8412, 0.1852, 0.9632]]}, "structure_after_r2scan": {"lattice_angstrom": [[11.952, 0.078, 0.059], [0.078, 11.659, 0.092], [0.059, 0.092, 11.371]], "sites_fractional": [["Ga", 0.2473, 0.0634, 0.6138], ["O", 0.6454, 0.2136, 0.6269], ["O", 0.0163, 0.9004, 0.1534], ["O", 0.2051, 0.6784, 0.1008], ["Ga", 0.9455, 0.2773, 0.0369], ["B", 0.6594, 0.3398, 0.6591], ["O", 0.7228, 0.7995, 0.637], ["Ga", 0.6491, 0.9043, 0.5297], ["Ga", 0.0413, 0.1487, 0.4409], ["Ga", 0.3211, 0.7477, 0.1727], ["Ga", 0.3411, 0.3218, 0.1186], ["O", 0.1633, 0.919, 0.4437], ["O", 0.5825, 0.2049, 0.3384], ["O", 0.3566, 0.8749, 0.8284], ["O", 0.7153, 0.3435, 0.7822], ["Ga", 0.6182, 0.7293, 0.7418], ["Ga", 0.3243, 0.9092, 0.4156], ["O", 0.7275, 0.4412, 0.3036], ["Ga", 0.868, 0.0696, 0.8461], ["Ga", 0.9464, 0.8485, 0.8995], ["O", 0.5836, 0.8364, 0.8685], ["Ga", 0.6697, 0.1816, 0.4648], ["O", 0.4053, 0.3064, 0.5068], ["O", 0.3141, 0.2495, 0.2795], ["O", 0.052, 0.1759, 0.0792], ["O", 0.6202, 0.8009, 0.4122], ["O", 0.7283, 0.0259, 0.4598], ["Ga", 0.3803, 0.6684, 0.57], ["O", 0.1329, 0.5308, 0.9623], ["O", 0.9591, 0.7263, 0.003], ["Ga", 0.1069, 0.6871, 0.9752], ["O", 0.4809, 0.7532, 0.6662], ["O", 0.9654, 0.2638, 0.5472], ["Ga", 0.8612, 0.7325, 0.5968], ["O", 0.5024, 0.1747, 0.8567], ["O", 0.692, 0.3079, 0.0975], ["O", 0.8577, 0.6748, 0.2183], ["O", 0.6709, 0.5965, 0.7935], ["O", 0.1753, 0.0523, 0.2098], ["Ga", 0.1568, 0.2091, 0.199], ["Ga", 0.1241, 0.4164, 0.8554], ["O", 0.4374, 0.659, 0.2188], ["O", 0.2662, 0.8693, 0.2549], ["Ga", 0.1192, 0.7718, 0.4913], ["Ga", 0.1862, 0.5125, 0.1207], ["Ga", 0.305, 0.981, 0.132], ["Ga", 0.9633, 0.6252, 0.3278], ["B", 0.5861, 0.367, 0.085], ["B", 0.6537, 0.5112, 0.2548], ["Ga", 0.8669, 0.3415, 0.7888], ["O", 0.7911, 0.1337, 0.2117], ["O", 0.3427, 0.1059, 0.7264], ["O", 0.3469, 0.5253, 0.6528], ["O", 0.6424, 0.6252, 0.2861], ["O", 0.5569, 0.4267, 0.976], ["O", 0.988, 0.0028, 0.9278], ["Ga", 0.6088, 0.4628, 0.8309], ["O", 0.9359, 0.6404, 0.7012], ["O", 0.9054, 0.3461, 0.1748], ["Ga", 0.8249, 0.0198, 0.3226], ["Ga", 0.0921, 0.9167, 0.2957], ["O", 0.1428, 0.9954, 0.7231], ["O", 0.9771, 0.3624, 0.8994], ["O", 0.4857, 0.5715, 0.484], ["O", 0.5592, 0.9839, 0.6448], ["Ga", 0.4543, 0.4362, 0.5693], ["Ga", 0.594, 0.1119, 0.7418], ["O", 0.4241, 0.0736, 0.158], ["Ga", 0.0097, 0.396, 0.2847], ["Ga", 0.2095, 0.9203, 0.8506], ["O", 0.0879, 0.5057, 0.7165], ["O", 0.2125, 0.6711, 0.5641], ["O", 0.9387, 0.473, 0.4055], ["O", 0.0773, 0.2603, 0.3279], ["Ga", 0.4702, 0.5614, 0.0859], ["O", 0.1893, 0.1606, 0.5012], ["Ga", 0.6768, 0.9366, 0.9394], ["O", 0.7113, 0.3972, 0.5666], ["Ga", 0.482, 0.1487, 0.0226], ["Ga", 0.0128, 0.9402, 0.6653], ["O", 0.3883, 0.7637, 0.4326], ["Ga", 0.4443, 0.7932, 0.9358], ["Ga", 0.2682, 0.2952, 0.4423], ["O", 0.3158, 0.9225, 0.5864], ["O", 0.5501, 0.3936, 0.6927], ["Ga", 0.2023, 0.511, 0.5984], ["O", 0.8475, 0.6825, 0.4474], ["Ga", 0.8852, 0.8096, 0.1333], ["B", 0.9461, 0.1781, 0.6256], ["O", 0.333, 0.2107, 0.9955], ["Ga", 0.4295, 0.9066, 0.687], ["O", 0.3929, 0.8538, 0.0718], ["Ga", 0.4461, 0.1467, 0.305], ["O", 0.9759, 0.0732, 0.5842], ["O", 0.8016, 0.2512, 0.4084], ["O", 0.6165, 0.0524, 0.0359], ["O", 0.8923, 0.9165, 0.7625], ["Ga", 0.5112, 0.6837, 0.3652], ["O", 0.2111, 0.9855, 0.9962], ["O", 0.9026, 0.1907, 0.7364], ["Ga", 0.7499, 0.7377, 0.332], ["O", 0.3421, 0.4787, 0.1133], ["O", 0.4986, 0.285, 0.1153], ["O", 0.1107, 0.7994, 0.8594], ["O", 0.0624, 0.7463, 0.3455], ["Ga", 0.8492, 0.382, 0.5011], ["O", 0.5796, 0.4719, 0.1689], ["O", 0.0705, 0.5295, 0.232], ["O", 0.9061, 0.442, 0.6693], ["B", 0.9737, 0.5329, 0.6936], ["O", 0.1792, 0.3481, 0.1203], ["O", 0.4581, 0.642, 0.9509], ["Ga", 0.7258, 0.1531, 0.0689], ["O", 0.7154, 0.0446, 0.822], ["O", 0.7966, 0.8798, 0.2589], ["O", 0.8063, 0.8789, 0.9994], ["O", 0.2319, 0.3279, 0.7956], ["Ga", 0.0707, 0.0223, 0.0616], ["O", 0.9778, 0.0326, 0.3521], ["Ga", 0.7676, 0.2972, 0.2524], ["Ga", 0.3372, 0.2196, 0.8322], ["O", 0.4082, 0.0351, 0.4065], ["O", 0.1847, 0.4226, 0.4732], ["O", 0.9916, 0.8207, 0.5714], ["O", 0.8384, 0.1865, 0.962]]}, "run_times": ["r²SCAN and HSE06 on the channel's crystal in our DFT code (8 atoms): 8 s on 16 vCPUs (Intel Xeon).", "melt, quench and vibrations of the glass with PET-MAD, 6 runs (125 atoms): 2,130 to 3,550 s each on 4 vCPUs (AMD EPYC).", "r²SCAN relaxation of the glass in our DFT code, 6 runs (125 atoms): 171 to 814 s each on 16 vCPUs (AMD EPYC, Intel Xeon).", "levels of the glass in our DFT code, once with HSE06 and twice with dielectric-dependent PBE0, 6 runs (125 atoms): 427 to 790 s each on 16 vCPUs (AMD EPYC, Intel Xeon).", "melt and quench of the insulator on the channel with PET-MAD, 10 runs (300 atoms): 989 to 1,889 s each on 16 vCPUs (AMD EPYC).", "r²SCAN relaxation of the stack in our DFT code, 10 runs (396 atoms): 195 to 596 s each on 16 vCPUs (AMD EPYC, Intel Xeon)."]}